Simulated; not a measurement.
{"formula": "PdP4", "space_group": "P2_1/c", "property": "relaxed structure and formation energy", "method": {"name": "r²SCAN", "program": "dft", "known_error": "On compounds other than oxides and halides in our tests, it missed measured formation enthalpies by 0.06 eV per atom and volumes by 1.6% on average. Its competing phases and elements may have used any of our builds. Put on one zero, their energies agreed within 0.13 meV per atom in nine of ten, but about one magnetic run in fifty ended in another state."}, "notes": ["A learned potential took the relaxation's first steps, and DFT finished it. No distortion of lower symmetry was looked for, except any that an order of spins or orbitals brings, so the crystal may be unstable against one.", "The hull is built from a list of measured and predicted phases of these elements, in the same method. Most of those were relaxed by a learned potential and then loosely by DFT, which in a few left the potential's cell as it was.", "In our tests the cohesive energies of 22 transition metals missed by 0.4 eV per atom on average, and a compound carries its elements' errors in proportion.", "The states at the Fermi level are averaged over about 0.1 eV.", "A label such as P1 counts that element's sites, in the structure's order.", "The formation energy is relative to fcc Pd (ferromagnetic in r²SCAN, unlike the real metal; the moments lower that metal by about 10 meV per Pd atom) and black P (measured enthalpies usually start from red P or else from white P, which lies higher).", "Our list of phases has no other structure of this formula, so none was compared."], "structure": {"cell": {"a": 4.994, "b": 4.921, "c": 7.009, "beta": 99.54}, "sites": [["Pd", "2a", 0, 0, 0], ["P", "4e", 0.2297, 0.1938, 0.7505], ["P", "4e", 0.3901, 0.6367, 0.0864]], "relaxed_in": "r²SCAN", "before_relaxation": {"source": "a calculated one, made by putting other elements into a structure from the Materials Project or the Crystallography Open Database and relaxing it with the learned potential PET-OMat", "space_group": "P2_1/c", "cell": {"a": 5.016, "b": 4.936, "c": 7.015, "beta": 100.07}, "sites": [["Pd", "2a", 0, 0, 0], ["P", "4e", 0.2298, 0.1906, 0.7504], ["P", "4e", 0.3877, 0.6404, 0.0837]]}}, "values": {"formation_energy_eV_per_atom": -0.248, "energy_above_hull_meV_per_atom": 58, "cohesive_energy_eV_per_atom": 3.78, "band_gap_eV": 0.0, "states_at_fermi_level_per_eV_per_atom": 0.47, "unenhanced_sommerfeld_coefficient_mJ_per_K2_per_mol_of_atoms": 1.12, "density_g_per_cm3": 4.5, "volume_Å3_per_atom": 16.99, "magnetic_order": "none", "dimensions_of_bonding": 3, "is_polar": false, "nearest_neighbours_Å": {"P–P": 2.21, "Pd–P": 2.44}, "neighbours": {"Pd": "6 P (2 at 2.44, 2 at 2.45 and 2 at 2.64 Å) [PdP₆ octahedron, angles 87 to 93°]", "P1": "2 P at 2.21 and 2.22 Å (101° apart) and 2 Pd at 2.44 and 2.45 Å", "P2": "3 P (1 at 2.21 and 2 at 2.22 Å) and 1 Pd at 2.64 Å"}, "lowest_mixture_of_other_formulas": [{"formula": "PdP2", "space_group": "C2/c", "share_of_atoms": 0.6, "formation_energy_eV_per_atom": -0.497, "structure_is_from": "the Materials Project"}, {"formula": "P", "space_group": "P2/c", "share_of_atoms": 0.4, "formation_energy_eV_per_atom": -0.02, "lies_below_the_elements_reference": true}], "energy_above_that_mixture_meV_per_atom": 58}, "notes_on_the_results": {"notes": ["Through its 6 P, Pd shares corners with 4 Pd (Pd–P–Pd 122°).", "The relaxed crystal is itself among the listed phases, one from Alexandria.", "No lower state came from starting with parallel or opposed spins."]}, "run_times": {"relaxation_and_ground_state": ["The learned potential PET-MAD, first guess at the structure, which DFT may not use (10 atoms): 15 s on 4 vCPUs (AMD EPYC).", "r²SCAN single point, 7 runs (10 atoms): from 6 s (200 k-points, light settings) to 21 s (200 k-points, spin-polarised, light settings) on 4 vCPUs, summing to 78 s.", "r²SCAN single point, 5 runs: from 4 s (10 atoms, 540 k-points) to 10 s (20 atoms, 96 k-points, spin-polarised, light settings) on 16 vCPUs (AMD EPYC), summing to 43 s.", "r²SCAN relaxation (10 atoms, 224 k-points, 7 steps): 89 s on 4 vCPUs (AMD EPYC 7R43).", "r²SCAN single point with band energies (10 atoms, 280 k-points, bands at 366 k-points): 12 s on 16 vCPUs (AMD EPYC).", "Together these used 27 vCPU-minutes."]}}